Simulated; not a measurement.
{"formula": "Ga2TeSeS", "space_group": "Cc", "property": "electric field gradients and quadrupole couplings", "method": {"name": "r²SCAN+rVV10", "program": "dft", "known_error": "In our tests on 74 crystals, 83 quadrupole couplings of various elements lay typically 10% from the measured ones, and within 25% four times in five, though small ones can be far off."}, "notes": ["The gradients are for atoms at rest. Vzz is the tensor's principal value of largest size. A coupling is the size of eQVzz/h, for the isotope's tabulated quadrupole moment Q (Stone, IAEA, INDC(NDS)-0833, 2021). A site's number counts its element's sites in the structure's order.", "Spin–orbit coupling is left out, which can move the gradients at and beside Te. In our tests it moved some heavy elements' by next to nothing, and Bi's in Bi₂Se₃ by over half.", "The remaining notes are on the crystal's structure and ground state.", "The gap in r²SCAN+rVV10 is typically 20 to 30% too narrow, by our tests.", "With spin–orbit coupling a gap in r²SCAN+rVV10 is usually too narrow, so it needn't be nearer the real one than the gap without."], "values": {"sites": {"Ga1": {"Vzz_1e21_V_per_m2": -5.58, "asymmetry": 0.44, "Vzz_axis": "towards a neighbouring S", "isotope": "69Ga", "quadrupole_coupling_size_MHz": 23.1, "highest_NQR_line_MHz": 11.9}, "Ga2": {"Vzz_1e21_V_per_m2": -6.24, "asymmetry": 0.34, "Vzz_axis": "towards a neighbouring S", "isotope": "69Ga", "quadrupole_coupling_size_MHz": 25.8, "highest_NQR_line_MHz": 13.2}, "Te": {"Vzz_1e21_V_per_m2": -23.0, "asymmetry": 0.44}, "Se": {"Vzz_1e21_V_per_m2": -19.9, "asymmetry": 0.15}, "S": {"Vzz_1e21_V_per_m2": -14.0, "asymmetry": 0.61, "isotope": "33S", "quadrupole_coupling_size_MHz": 23.5, "highest_NQR_line_MHz": 12.5}}}, "structure": {"cell": {"a": 11.988, "b": 6.655, "c": 7.566, "beta": 120.22}, "sites": [["Ga", "4a", 0, 0.0626, 0], ["Ga", "4a", 0.1487, 0.3997, 0.4877], ["Te", "4a", 0.3522, 0.3692, 0.1042], ["Se", "4a", 0.0201, 0.414, 0.112], ["S", "4a", 0.1892, 0.0902, 0.6132]], "relaxed_in": "r²SCAN+rVV10", "starting_structure": "a calculated one from the Open Quantum Materials Database"}, "ground_state": {"method": "r²SCAN+rVV10", "program": "dft", "energy_above_hull_meV_per_atom": 40, "magnetic_order": "none"}, "notes_on_the_results": {"notes": ["By Löwdin's projections, Ga1's p orbital along the axis of Vzz holds 0.61 electrons, and the two across it 0.59 each on average; Ga2's p orbital along the axis of Vzz holds 0.59 electrons, and the two across it 0.57 each on average. These counts move charge from anions to cations, so they compare only between sites with like neighbours, and to about 0.03 electron. In our tests an imbalance of under 0.2 electron followed the gradient poorly."]}, "run_times": {"this_property": ["r²SCAN+rVV10 single point with electric field gradients (10 atoms, 144 k-points): 38 s on 4 vCPUs (AMD EPYC).", "r²SCAN+rVV10 single point (10 atoms, 144 k-points): 50 s on 4 vCPUs (AMD EPYC).", "Together these used 5.9 vCPU-minutes."]}}